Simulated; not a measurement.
{"series": "Responses to fields and strains: HfO2 with 2 Gd on cation sites and 1 anion vacancy, in a cell of 32 formula units, as a (001) film", "what_changes": "the strain", "about": "These values are gathered from the members' own records, and the series may have further members that aren't given here. A pair of members is compared in the methods that have both. The methods disagree on it if two put it in opposite orders, each by more than any stated margin, and it's otherwise too close to tell if one is within that margin. Signs are counted likewise. A percentage is null where the mean size is within the margin. Agreement between methods doesn't show that they're right.", "quantities": [{"quantity": "the polar phase's static permittivity normal to the film", "methods_and_checks": ["DFT, for one domain at 0 K, from structures that the learned potential PET-MAD proposed. Each functional has its own relaxations. Against measurements, the static permittivity of stress-free cells in r²SCAN+rVV10 had errors of −31 to +145% (8 values) in HfO2 and its alloys and −11 to +27% (6 values) in ZrO2 and its alloys."], "members": [{"member": "-3%", "r²SCAN+rVV10": 22.1, "r²SCAN": 22.3, "PBEsol": 22.9, "LDA": 22.1}, {"member": "-2%", "r²SCAN+rVV10": 21.8, "r²SCAN": 22.2, "PBEsol": 22.7, "LDA": 21.8}, {"member": "-1%", "r²SCAN+rVV10": 21.9, "r²SCAN": 22.4, "PBEsol": 22.8, "LDA": 21.8}, {"member": "0%", "r²SCAN+rVV10": 22.3, "r²SCAN": 23.0, "PBEsol": 23.3, "LDA": 22.0}, {"member": "1%", "r²SCAN+rVV10": 23.1, "r²SCAN": 24.1, "PBEsol": 24.1, "LDA": 22.5}, {"member": "2%", "r²SCAN+rVV10": 24.4, "r²SCAN": 26.0, "PBEsol": 25.5, "LDA": 23.4}, {"member": "3%", "r²SCAN+rVV10": 27.0, "PBEsol": 28.5, "LDA": 25.0}], "agreement": {"margin": 0.2, "all methods": {"on_each_member's_sign": {"agree": 7, "disagree": 0}, "on_each_pair's_order": {"agree": 15, "disagree": 0, "too_close_to_tell": 6}}, "PBEsol against r²SCAN+rVV10": {"on_each_member's_sign": {"agree": 7, "disagree": 0}, "on_each_pair's_order": {"agree": 17, "disagree": 0, "too_close_to_tell": 4}, "mean_difference": 1.03, "mean_absolute_difference_as_percent_of_the_mean_size": 4.4, "mean_absolute_difference_in_changes_between_members_as_percent_of_their_mean_size": 12.0}, "LDA against r²SCAN+rVV10": {"on_each_member's_sign": {"agree": 7, "disagree": 0}, "on_each_pair's_order": {"agree": 16, "disagree": 0, "too_close_to_tell": 5}, "mean_difference": -0.571, "mean_absolute_difference_as_percent_of_the_mean_size": 2.5, "mean_absolute_difference_in_changes_between_members_as_percent_of_their_mean_size": 39.4}, "r²SCAN against r²SCAN+rVV10": {"on_each_member's_sign": {"agree": 6, "disagree": 0}, "on_each_pair's_order": {"agree": 11, "disagree": 0, "too_close_to_tell": 4}, "mean_difference": 0.733, "mean_absolute_difference_as_percent_of_the_mean_size": 3.2, "mean_absolute_difference_in_changes_between_members_as_percent_of_their_mean_size": 53.6}}}, {"quantity": "the polar phase's e33, in C/m²", "methods_and_checks": ["DFT, for one domain at 0 K, from structures that the learned potential PET-MAD proposed. Each functional has its own relaxations. Signs are for an axis along the polarisation, as counted from the fluorite structure. This quantity wasn't checked against measurements in HfO2 or ZrO2."], "members": [{"member": "-3%", "r²SCAN+rVV10": -0.71, "r²SCAN": -0.49, "PBEsol": -0.59, "LDA": -0.82}, {"member": "-2%", "r²SCAN+rVV10": -0.94, "r²SCAN": -0.75, "PBEsol": -0.84, "LDA": -1.04}, {"member": "-1%", "r²SCAN+rVV10": -1.17, "r²SCAN": -1.0, "PBEsol": -1.07, "LDA": -1.25}, {"member": "0%", "r²SCAN+rVV10": -1.42, "r²SCAN": -1.28, "PBEsol": -1.32, "LDA": -1.47}, {"member": "1%", "r²SCAN+rVV10": -1.69, "r²SCAN": -1.62, "PBEsol": -1.6, "LDA": -1.7}, {"member": "2%", "r²SCAN+rVV10": -2.04, "r²SCAN": -2.12, "PBEsol": -1.96, "LDA": -1.98}, {"member": "3%", "r²SCAN+rVV10": -2.69, "PBEsol": -2.65, "LDA": -2.34}], "agreement": {"margin": 0.015, "all methods": {"on_each_member's_sign": {"agree": 7, "disagree": 0}, "on_each_pair's_order": {"agree": 21, "disagree": 0}}, "PBEsol against r²SCAN+rVV10": {"on_each_member's_sign": {"agree": 7, "disagree": 0}, "on_each_pair's_order": {"agree": 21, "disagree": 0}, "mean_difference": 0.09, "mean_absolute_difference_as_percent_of_the_mean_size": 5.9, "mean_absolute_difference_in_changes_between_members_as_percent_of_their_mean_size": 3.3}, "LDA against r²SCAN+rVV10": {"on_each_member's_sign": {"agree": 7, "disagree": 0}, "on_each_pair's_order": {"agree": 21, "disagree": 0}, "mean_difference": 0.00857, "mean_absolute_difference_as_percent_of_the_mean_size": 7.1, "mean_absolute_difference_in_changes_between_members_as_percent_of_their_mean_size": 20.4}, "r²SCAN against r²SCAN+rVV10": {"on_each_member's_sign": {"agree": 6, "disagree": 0}, "on_each_pair's_order": {"agree": 15, "disagree": 0}, "mean_difference": 0.118, "mean_absolute_difference_as_percent_of_the_mean_size": 10.9, "mean_absolute_difference_in_changes_between_members_as_percent_of_their_mean_size": 20.7}}}, {"quantity": "the polar phase's d33 with its plane clamped, in pm/V", "methods_and_checks": ["DFT, for one domain at 0 K, from structures that the learned potential PET-MAD proposed. Each functional has its own relaxations. Signs are for an axis along the polarisation, as counted from the fluorite structure. This quantity wasn't checked against measurements in HfO2 or ZrO2."], "members": [{"member": "-3%", "r²SCAN+rVV10": -1.72, "r²SCAN": -1.18, "PBEsol": -1.47, "LDA": -1.95}, {"member": "-2%", "r²SCAN+rVV10": -2.31, "r²SCAN": -1.82, "PBEsol": -2.11, "LDA": -2.53}, {"member": "-1%", "r²SCAN+rVV10": -2.96, "r²SCAN": -2.51, "PBEsol": -2.8, "LDA": -3.15}, {"member": "0%", "r²SCAN+rVV10": -3.7, "r²SCAN": -3.32, "PBEsol": -3.58, "LDA": -3.85}, {"member": "1%", "r²SCAN+rVV10": -4.61, "r²SCAN": -4.39, "PBEsol": -4.54, "LDA": -4.67}, {"member": "2%", "r²SCAN+rVV10": -5.88, "r²SCAN": -6.26, "PBEsol": -5.88, "LDA": -5.7}, {"member": "3%", "note": "Its own record lists a doubt. The polar phase's softest strain has a modulus of 34 GPa in r²SCAN+rVV10, 27 GPa in PBEsol and 53 GPa in LDA, so the constants d that involve it are uncertain.", "r²SCAN+rVV10": -9.15, "PBEsol": -9.86, "LDA": -7.2}], "agreement": {"margin": 0.05, "all methods": {"on_each_member's_sign": {"agree": 7, "disagree": 0}, "on_each_pair's_order": {"agree": 21, "disagree": 0}}, "PBEsol against r²SCAN+rVV10": {"on_each_member's_sign": {"agree": 7, "disagree": 0}, "on_each_pair's_order": {"agree": 21, "disagree": 0}, "mean_difference": 0.0129, "mean_absolute_difference_as_percent_of_the_mean_size": 5.0, "mean_absolute_difference_in_changes_between_members_as_percent_of_their_mean_size": 10.8}, "LDA against r²SCAN+rVV10": {"on_each_member's_sign": {"agree": 7, "disagree": 0}, "on_each_pair's_order": {"agree": 21, "disagree": 0}, "mean_difference": 0.183, "mean_absolute_difference_as_percent_of_the_mean_size": 9.8, "mean_absolute_difference_in_changes_between_members_as_percent_of_their_mean_size": 24.0}, "r²SCAN against r²SCAN+rVV10": {"on_each_member's_sign": {"agree": 6, "disagree": 0}, "on_each_pair's_order": {"agree": 15, "disagree": 0}, "mean_difference": 0.283, "mean_absolute_difference_as_percent_of_the_mean_size": 11.6, "mean_absolute_difference_in_changes_between_members_as_percent_of_their_mean_size": 19.3}}}, {"quantity": "the monoclinic phase's static permittivity normal to the film, with its long axis (when stress-free) along the film's normal and its twofold axis in the film's plane", "methods_and_checks": ["DFT, for one domain at 0 K, from structures that the learned potential PET-MAD proposed. Each functional has its own relaxations. Against measurements, the static permittivity of stress-free cells in r²SCAN+rVV10 had errors of −31 to +145% (8 values) in HfO2 and its alloys and −11 to +27% (6 values) in ZrO2 and its alloys."], "members": [{"member": "-3%", "r²SCAN+rVV10": 14.4, "r²SCAN": 14.7, "PBEsol": 15.1, "LDA": 14.4}, {"member": "-2%", "r²SCAN+rVV10": 14.5, "r²SCAN": 14.8, "PBEsol": 15.1, "LDA": 14.4}, {"member": "-1%", "r²SCAN+rVV10": 14.5, "r²SCAN": 14.9, "PBEsol": 15.2, "LDA": 14.5}, {"member": "0%", "r²SCAN+rVV10": 14.7, "r²SCAN": 15.1, "PBEsol": 15.4, "LDA": 14.6}, {"member": "1%", "r²SCAN+rVV10": 15.0, "r²SCAN": 15.5, "PBEsol": 15.7, "LDA": 14.9}], "agreement": {"margin": 0.2, "all methods": {"on_each_member's_sign": {"agree": 5, "disagree": 0}, "on_each_pair's_order": {"agree": 4, "disagree": 0, "too_close_to_tell": 6}}, "r²SCAN against r²SCAN+rVV10": {"on_each_member's_sign": {"agree": 5, "disagree": 0}, "on_each_pair's_order": {"agree": 5, "disagree": 0, "too_close_to_tell": 5}, "mean_difference": 0.38, "mean_absolute_difference_as_percent_of_the_mean_size": 2.6, "mean_absolute_difference_in_changes_between_members_as_percent_of_their_mean_size": 35.7}, "PBEsol against r²SCAN+rVV10": {"on_each_member's_sign": {"agree": 5, "disagree": 0}, "on_each_pair's_order": {"agree": 5, "disagree": 0, "too_close_to_tell": 5}, "mean_difference": 0.68, "mean_absolute_difference_as_percent_of_the_mean_size": 4.7, "mean_absolute_difference_in_changes_between_members_as_percent_of_their_mean_size": 14.3}, "LDA against r²SCAN+rVV10": {"on_each_member's_sign": {"agree": 5, "disagree": 0}, "on_each_pair's_order": {"agree": 4, "disagree": 0, "too_close_to_tell": 6}, "mean_difference": -0.06, "mean_absolute_difference_as_percent_of_the_mean_size": 0.4, "mean_absolute_difference_in_changes_between_members_as_percent_of_their_mean_size": 21.4}}}, {"quantity": "the tetragonal phase's static permittivity normal to the film, with its fourfold axis in the film's plane", "methods_and_checks": ["DFT, for one domain at 0 K, from structures that the learned potential PET-MAD proposed. Each functional has its own relaxations. Against measurements, the static permittivity of stress-free cells in r²SCAN+rVV10 had errors of −31 to +145% (8 values) in HfO2 and its alloys and −11 to +27% (6 values) in ZrO2 and its alloys."], "members": [{"member": "-2%", "r²SCAN+rVV10": 46.4, "r²SCAN": 66.1, "PBEsol": 48.6, "LDA": 39.4}, {"member": "-1%", "note": "In r²SCAN+rVV10 and r²SCAN the tetragonal cell has distorted with the cell's own period, and only 15 to 69% of the Hf and Zr that could have eight bonds keep them. That can halve its permittivity. The other methods are in a less distorted form. The tetragonal phase's atoms moved further after its cell was relaxed, which leaves a stress of 0.8 GPa in r²SCAN+rVV10.", "r²SCAN+rVV10": 50.1, "r²SCAN": 28.1, "PBEsol": 153.5, "LDA": 54.9}, {"member": "0%", "note": "In every method the tetragonal cell has distorted with the cell's own period, and only 15 to 30% of the Hf and Zr that could have eight bonds keep them. That can halve its permittivity.", "r²SCAN+rVV10": 30.3, "r²SCAN": 30.6, "PBEsol": 32.9, "LDA": 32.3}, {"member": "1%", "note": "In every method the tetragonal cell has distorted with the cell's own period, and only 0% of the Hf and Zr that could have eight bonds keep them. That can halve its permittivity.", "r²SCAN+rVV10": 20.0, "r²SCAN": 19.6, "PBEsol": 19.7, "LDA": 19.1}, {"member": "2%", "note": "In every method the tetragonal cell has distorted with the cell's own period, and only 8 to 11% of the Hf and Zr that could have eight bonds keep them. That can halve its permittivity.", "r²SCAN+rVV10": 26.9, "r²SCAN": 27.5, "PBEsol": 27.9, "LDA": 27.0}, {"member": "3%", "note": "In every method the tetragonal cell has distorted with the cell's own period, and only 4 to 8% of the Hf and Zr that could have eight bonds keep them. That can halve its permittivity.", "r²SCAN+rVV10": 26.9, "r²SCAN": 27.7, "PBEsol": 28.3, "LDA": 26.2}], "agreement": {"margin": 0.4, "all methods": {"on_each_member's_sign": {"agree": 6, "disagree": 0}, "on_each_pair's_order": {"agree": 11, "disagree": 2, "too_close_to_tell": 2}}, "r²SCAN against r²SCAN+rVV10": {"on_each_member's_sign": {"agree": 6, "disagree": 0}, "on_each_pair's_order": {"agree": 11, "disagree": 2, "too_close_to_tell": 2}, "mean_difference": -0.167, "mean_absolute_difference_as_percent_of_the_mean_size": 21.8, "mean_absolute_difference_in_changes_between_members_as_percent_of_their_mean_size": 100.0}, "PBEsol against r²SCAN+rVV10": {"on_each_member's_sign": {"agree": 6, "disagree": 0}, "on_each_pair's_order": {"agree": 14, "disagree": 0, "too_close_to_tell": 1}, "mean_difference": 18.4, "mean_absolute_difference_as_percent_of_the_mean_size": 55.3, "mean_absolute_difference_in_changes_between_members_as_percent_of_their_mean_size": 246.8}, "LDA against r²SCAN+rVV10": {"on_each_member's_sign": {"agree": 6, "disagree": 0}, "on_each_pair's_order": {"agree": 14, "disagree": 0, "too_close_to_tell": 1}, "mean_difference": -0.283, "mean_absolute_difference_as_percent_of_the_mean_size": 7.7, "mean_absolute_difference_in_changes_between_members_as_percent_of_their_mean_size": 32.3}}}, {"quantity": "the monoclinic phase's static permittivity normal to the film, with its long axis (when stress-free) in the film's plane and its twofold axis in the film's plane", "methods_and_checks": ["DFT, for one domain at 0 K, from structures that the learned potential PET-MAD proposed. Each functional has its own relaxations. Against measurements, the static permittivity of stress-free cells in r²SCAN+rVV10 had errors of −31 to +145% (8 values) in HfO2 and its alloys and −11 to +27% (6 values) in ZrO2 and its alloys."], "members": [{"member": "2%", "r²SCAN+rVV10": 19.3, "r²SCAN": 19.7, "PBEsol": 20.4, "LDA": 19.5}, {"member": "3%", "r²SCAN+rVV10": 19.2, "r²SCAN": 19.6, "PBEsol": 20.3, "LDA": 19.4}], "agreement": {"margin": 0.2, "all methods": {"on_each_member's_sign": {"agree": 2, "disagree": 0}, "on_each_pair's_order": {"agree": 0, "disagree": 0, "too_close_to_tell": 1}}, "r²SCAN against r²SCAN+rVV10": {"on_each_member's_sign": {"agree": 2, "disagree": 0}, "on_each_pair's_order": {"agree": 0, "disagree": 0, "too_close_to_tell": 1}, "mean_difference": 0.4, "mean_absolute_difference_as_percent_of_the_mean_size": 2.1, "mean_absolute_difference_in_changes_between_members_as_percent_of_their_mean_size": null}, "PBEsol against r²SCAN+rVV10": {"on_each_member's_sign": {"agree": 2, "disagree": 0}, "on_each_pair's_order": {"agree": 0, "disagree": 0, "too_close_to_tell": 1}, "mean_difference": 1.1, "mean_absolute_difference_as_percent_of_the_mean_size": 5.7, "mean_absolute_difference_in_changes_between_members_as_percent_of_their_mean_size": null}, "LDA against r²SCAN+rVV10": {"on_each_member's_sign": {"agree": 2, "disagree": 0}, "on_each_pair's_order": {"agree": 0, "disagree": 0, "too_close_to_tell": 1}, "mean_difference": 0.2, "mean_absolute_difference_as_percent_of_the_mean_size": 1.0, "mean_absolute_difference_in_changes_between_members_as_percent_of_their_mean_size": null}}}]}